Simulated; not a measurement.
{"title": "Diffusion of Cu through Ta₂AlC, by Al vacancies", "series": ["Cu in conducting carbides, on a metal's site", "Guests in Ta₂AlC, on the Al site"], "method": "Plane-wave PAW DFT in our DFT code, in a neutral periodic cell of the ideal crystal, of fixed size, at 0 K, with no zero-point energy or spin–orbit coupling. The learned potential PET-OMat-S 1.0 proposed starting structures, and gives none of the values. r²SCAN relaxed them with quicker settings: a 2×2×2 k-mesh, a smearing of 0.2 eV, coarser grids, larger cores for a host's late metals, and plane waves that fade out around 390 eV. r²SCAN's energies are single points at those structures, on a 6×6×5 mesh (interpolated from a coarser one) with that cutoff at 450 eV and a search for lower electronic and magnetic states, and are extrapolated from a smearing of 0.1 eV to none. PBEsol, RPBE and optB86b-vdW gave single points on the coarse mesh, with spin only where r²SCAN has moments and with those structures stretched to each one's own lattice, and take r²SCAN's correction for the mesh. HSE06 did likewise at r²SCAN's lattice, for r²SCAN's lowest form and highest saddle alone, though a hybrid on so coarse a mesh is unreliable in a conductor. Tantalum has 13 valence electrons.", "search": "The potential found 11 forms and tried 49 paths between them. r²SCAN then made 13 relaxations, screened the saddles that could matter by single points, and made 5 climbing-image elastic bands, from bent starts. No saddle's vibrations were calculated. The search allows one vacancy, within 6.1 Å of the guest, and at most one host atom on a wrong site, so it leaves out clusters of vacancies. This is diffusion through the perfect lattice, while in a real film grain boundaries are often much faster.", "definitions": "The migration barrier is the highest saddle of the lowest path found on which the guest can travel without end, over the defect's lowest form. The pair has to travel as a whole, so the vacancy must also get round the guest, or leave it and come back. A binding energy is positive where the two attract. The activation energies are the highest saddle over the lone guest on its site, with and without the cost of making the vacancy, and hold at low temperature while few guests are paired. But where a vacancy costs less than the binding energy, most guests on these sites are paired in equilibrium, so the one with equilibrium vacancies counts from the pair, and equals the migration barrier. Clusters aren't allowed for. A guest that prefers another sort of site has to pay that difference too. A removed host atom joins its own pure element (body-centred cubic Ta; face-centred cubic Al; diamond), so energies for different sites aren't for one equilibrium. A relaxation volume is by how much the defect would swell the crystal at a fixed shape (which the bulk modulus also assumes), and directions are on the conventional cell's three axes.", "known_errors": "Against measurements, the main method's activation energies with equilibrium vacancies, taken at a pure element's chemical potential or midway between the two and not at these records' narrower limits, were 51% off on average (2.25 eV, and at worst 101% too high, for Mo in MoSi₂) for 10 cases in TiC, ZrC, NbC, NiAl, MoSi₂, TiSi₂, CoSi₂ and TiN, and 9 were too high. That misses our mark for the values. The other functionals erred alike. The cell's size and the search's limits explain a part. The rest, which wasn't tested, is probably that real samples are off stoichiometry, and diffuse by clusters of defects or along boundaries. So diffusion in a real film may be many decades faster. The barrier wasn't checked apart from the other terms. In tests, a final mesh 1.6 times as dense moved 9 barriers by 0.01 eV on average (0.4% of their size, and 0.03 eV at most), and 21 vacancies' formation energies by 0.03 eV on average (1.4% of their size, and 0.13 eV at most). Cells of twice the size moved 14 barriers by 0.09 eV on average (3.0% of their size, and 0.39 eV at most), and 12 vacancies' formation energies by 0.07 eV on average (2.3% of their size, and 0.29 eV at most). VASP in our DFT code's place moved 7 barriers by 0.01 eV on average (0.3% of their size, and 0.02 eV at most), and 4 vacancies' formation energies by 0.01 eV on average (0.3% of their size, and 0.02 eV at most). The search can miss a lower path or form. Of 53 routes that a test searched again, twice as hard and with other potentials, 4 ended with a saddle or a resting form over 0.1 eV lower, and 2 with one that much higher, by up to 23% of the barrier. Binding energies are less sure in proportion. The denser mesh moved 7 of them by 0.03 eV on average (9% of their size, and 0.06 eV at most), and the larger cells moved 10 by 0.04 eV (10%, and 0.14 eV at most).", "host": {"name": "Ta₂AlC", "structure": "layered MAX phase", "space_group": "P6_3/mmc (194)", "r²SCAN lattice constants, Å": [3.076, 3.076, 13.93], "r²SCAN bulk modulus, GPa": 205, "supercell": "128 sites, at least 12.3 Å from their images", "formation energy, eV per atom": {"r²SCAN": -0.62, "PBEsol": -0.58, "RPBE": -0.56, "optB86b-vdW": -0.57}}, "values": {"migration barrier, eV": {"r²SCAN": 0.67, "PBEsol": 0.69, "RPBE": 0.65, "optB86b-vdW": 0.66, "HSE06": 0.71}, "vacancy's formation energy, eV": {"against pure Al": {"r²SCAN": 2.94, "PBEsol": 3.01, "RPBE": 2.71, "optB86b-vdW": 2.92}}, "activation energy with equilibrium vacancies, eV": {"against pure Al": {"r²SCAN": 3.76, "PBEsol": 3.82, "RPBE": 3.48, "optB86b-vdW": 3.7}}, "binding energy of the lowest pair, eV": {"r²SCAN": -0.15, "PBEsol": -0.12, "RPBE": -0.12, "optB86b-vdW": -0.13}, "activation energy at a fixed concentration of vacancies, eV": {"r²SCAN": 0.82, "PBEsol": 0.81, "RPBE": 0.77, "optB86b-vdW": 0.79}, "r²SCAN binding energy of a pair 5.33 Å apart, eV": -0.15, "the path's highest hop that moves the guest": {"in which": "the guest moves 3.1 Å", "its top over the lowest pair, eV": {"r²SCAN": 0.56, "PBEsol": 0.59, "RPBE": 0.56, "optB86b-vdW": 0.56}}, "directions": "That barrier is for travel within the (0 0 1) plane or any equivalent. No way in all three dimensions was established. A vacancy that goes further than 6.1 Å from the guest wasn't tried, and might open more directions at that barrier.", "agreement": "r²SCAN, PBEsol, RPBE and optB86b-vdW put the migration barrier from 0.65 to 0.69 eV, a spread of 6% of r²SCAN's value."}, "rates": {"about": "Each is log₁₀ of a rate in s⁻¹, as ν exp(−E/kT) with that functional's energy. ν is 3.8 THz, the frequency in a sine-shaped well of the limiting hop's r²SCAN height, length and mass. That leaves out the entropy and the number of equivalent hops, which can add two or more decades, and an error of 0.1 eV is 0.75 decades at 400 °C.", "one pair's passages over the highest saddle": {"100 °C": {"r²SCAN": 3.5, "PBEsol": 3.3, "RPBE": 3.8, "optB86b-vdW": 3.7}, "400 °C": {"r²SCAN": 7.5, "PBEsol": 7.4, "RPBE": 7.7, "optB86b-vdW": 7.7}, "800 °C": {"r²SCAN": 9.4, "PBEsol": 9.3, "RPBE": 9.5, "optB86b-vdW": 9.5}}}, "the lowest form, in r²SCAN": {"form": "The guest is on a site of Al, 0.03 Å from its centre. Empty site: Al (5.3 Å from the guest).", "guest's nearest atoms' distances, Å": {"Ta": [2.83, 2.84, 2.84, 2.84, 2.87, 2.87], "Al": [2.96, 3.01, 3.01, 3.04, 3.05, 3.07]}, "guest's moment, μB": 0.0, "relaxation volume, Å³": -1.7, "atoms around the guest (x y z from it, Å)": "Ta -1.53 0.85 2.23; Ta -1.53 0.85 -2.23; Ta 1.53 0.85 -2.24; Ta 1.54 0.85 2.24; Ta 0.00 -1.80 -2.23; Ta 0.01 -1.80 2.23; Al 1.49 2.55 0.00; Al -1.49 -2.62 0.00; Al 3.01 -0.02 0.00; Al -1.59 2.59 0.00; Al 1.50 -2.65 0.00; Al -3.07 0.03 0.00"}, "the highest saddle, in r²SCAN": {"on a hop in which": "an atom of Al moves 2.93 Å", "that atom's nearest atoms' distances, Å": {"Al": [2.55, 2.9], "Ta": [2.66, 2.66, 2.99, 2.99, 3.02, 3.02]}, "guest's nearest atoms' distances, Å": {"Ta": [2.81, 2.81, 2.82, 2.82, 2.88, 2.88], "Al": [2.93, 2.94, 2.94, 3.04, 3.06]}, "guest's moment, μB": 0.0, "relaxation volume, Å³": 0.2, "atoms around the guest (x y z from it, Å)": "Ta 1.44 0.93 -2.23; Ta 1.44 0.93 2.23; Ta -0.09 -1.73 -2.23; Ta -0.09 -1.73 2.23; Ta -1.63 0.94 2.18; Ta -1.63 0.94 -2.18; Al 2.93 0.08 0.00; Al 1.29 2.64 0.00; Al 1.42 -2.58 0.00; Al -1.55 -2.62 0.00; Al -3.06 -0.21 0.00"}, "path": {"about": "Energies here are r²SCAN's with the quicker settings, over form A, which is the lowest with the final ones. These hops can be repeated without end, and each round advances the guest by 2.66 Å along [2 1 0] on average.", "forms": {"A": {"energy, eV": 0.0, "form": "The guest is on a site of Al, 0.03 Å from its centre. Empty site: Al (5.3 Å from the guest)."}, "B": {"energy, eV": 0.15, "form": "The guest is on a site of Al, 0.03 Å from its centre. Empty site: Al (3.1 Å from the guest)."}}, "hops": [{"from": "A", "to": "B", "in which": "an atom of Al moves 2.93 Å", "top, eV": 0.69}, {"from": "B", "to": "B", "in which": "the guest moves 3.1 Å", "top, eV": 0.56}, {"from": "B", "to": "B", "in which": "an atom of Al moves 2.72 Å", "top, eV": 0.3}, {"from": "B", "to": "A", "in which": "an atom of Al moves 2.93 Å", "top, eV": 0.69}]}, "run_times": ["r²SCAN relaxation of the perfect supercell, in our DFT code (128 atoms): 80 s on 16 vCPUs (AMD EPYC).", "r²SCAN single points at the full cutoff, on the fine mesh with a search for lower electronic states, and on the coarse mesh, in our DFT code, 6 runs (127 to 128 atoms): 339 to 588 s each on 32 vCPUs (AMD EPYC).", "single points in PBEsol, RPBE, optB86b-vdW, in our DFT code, 4 runs (127 to 128 atoms): 121 to 683 s each on 8 vCPUs (AMD EPYC).", "relaxations of a reference crystal or molecule in each functional, in our DFT code, 10 runs (1 to 8 atoms): 5 to 43 s each on 8 vCPUs (AMD EPYC).", "a search for forms and paths with the learned potential PET-OMat-S 1.0, which only proposes structures (127 atoms): 637 s on 8 vCPUs (AMD EPYC).", "a stretch of the search for the lowest path, which is many r²SCAN relaxations and elastic bands, in our DFT code, 2 runs (127 atoms): 694 to 3,031 s each on 16 vCPUs (AMD EPYC).", "single points in HSE06, in our DFT code (127 atoms): 51 s on one H200.", "a search for single sites' forms with the learned potential PET-OMat-S 1.0, which only proposes structures, 2 runs (127 to 128 atoms): 69 to 206 s each on 4 vCPUs (AMD EPYC, Intel Xeon).", "r²SCAN relaxations of one site, in our DFT code, 2 runs (127 to 128 atoms): 104 to 257 s each on 8 vCPUs (AMD EPYC)."]}